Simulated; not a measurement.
{"formula": "C12H8N4O", "space_group": "Fdd2", "property": "effective masses", "method": {"name": "r²SCAN+rVV10 without spin–orbit coupling or phonons, as the bare bands' conductivity masses, averaged over each edge's carriers at 300 K", "program": "The DFT code and BoltzTraP2 26.3.1"}, "notes": ["A carrier's mass is the harmonic mean over directions.", "The distance to the next band is the least at one k-point, among the states within 0.1 eV of the edge.", "A density-of-states mass gives the effective density of states at 300 K, and can lie under the conductivity mass where a band isn't parabolic.", "Coordinates of k are in the reciprocal axes of the conventional cell.", "The remaining notes are on the crystal's structure and ground state.", "In a crystal of molecules, the gap in r²SCAN+rVV10 was typically 35 to 45% narrower than by G₀W₀ in our tests."], "values": {"electron_mass_mₑ": 17, "electron_masses_by_direction_mₑ": {"along c": 13, "along a": 16, "along b": 25}, "electron_density_of_states_mass_mₑ": 11, "effective_density_of_conduction_states_at_300_K_per_cm3": 9.2e+20, "conduction_bottom_at": "near k = (0.51, 0, 0)", "distance_to_the_next_conduction_band_eV": 0.0, "hole_mass_mₑ": 14, "hole_masses_by_direction_mₑ": {"along b": 9.2, "along a": 14, "along c": 23}, "hole_density_of_states_mass_mₑ": 13, "effective_density_of_valence_states_at_300_K_per_cm3": 1.2e+21, "valence_top_at": "Γ", "distance_to_the_next_valence_band_eV": 0.0}, "structure": {"cell": {"a": 12.742, "b": 21.523, "c": 7.574}, "sites": [["C", "16b", 0.017, 0.1723, 0.007], ["C", "16b", 0.0322, 0.1308, 0.869], ["C", "16b", 0.0441, 0.4795, 0.8367], ["C", "16b", 0.0672, 0.2297, 1], ["C", "16b", 0.0968, 0.1481, 0.7299], ["C", "16b", 0.1072, 0.4567, 0.9848], ["H", "16b", -0.0051, 0.0857, 0.8682], ["H", "16b", 0.0323, 0.3393, 0.6187], ["H", "16b", 0.0575, 0.2632, 0.106], ["H", "16b", 0.1111, 0.1163, 0.6216], ["O", "8a", 0, 0, 0.0712], ["N", "16b", 0.0697, 0.4675, 0.6731], ["N", "16b", 0.1213, 0.4973, 0.1169]], "relaxed_in": "r²SCAN+rVV10", "starting_structure": "a measured one from the Crystallography Open Database"}, "ground_state": {"method": "r²SCAN+rVV10", "program": "dft", "energy_above_hull_meV_per_atom": 351, "magnetic_order": "none"}, "notes_on_the_results": {"notes": ["The remaining notes are on the crystal's structure and ground state.", "Its volume ends 7% smaller than in the measured structure from which it began. The calculation leaves out thermal and zero-point expansion."], "on_the_method": {"known_error": "We have no test on crystals of molecules or on bands as narrow as its electrons' and holes', whose masses depend strongly on the functional, and whose real carriers often hop as small polarons."}}, "run_times": {"this_property": ["r²SCAN+rVV10 single point with band energies, 6 runs (50 atoms, 3×3×3 k-mesh): from 8 s (bands at 1 k-point) to 2.8 min (bands at 320 k-points) on 16 vCPUs, summing to 5.0 min.", "BoltzTraP2, band interpolation and Boltzmann transport (50 atoms, 12 bands, 179 irreducible k-points): 5 s on 4 vCPUs (Intel Xeon).", "Together these used 80 vCPU-minutes."]}}